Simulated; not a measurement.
{"formula": "I", "space_group": "Cmce", "property": "sound speeds, the Debye temperature, and rough estimates of the thermal conductivity", "method": {"name": "Christoffel's equation for sound, starting from the crystal as relaxed in RPBE", "program": "dft", "in_general": "The elastic constants, from strained cells in the ground state's own method, give the speeds and the Debye temperature. Cahill's model gives the conductivity of a glass, and Slack's formula a rough one for the crystal, with no scattering calculated and the anharmonicity guessed from Poisson's ratio. In our test on 51 measured crystals, with r²SCAN's elastic constants, Slack's was typically off by a factor of 2.6, either way. The ground state's own program gives the stresses. Our own scripts fit the elastic constants to them, and apply the published formulas."}, "caution": "Some of these results are doubtful; see the notes after them.", "structure": {"cell": {"a": 10.99, "b": 5.023, "c": 9.945}, "sites": [["I", "8f", 0, 0.142, 0.1204]], "relaxed_in": "RPBE", "starting_structure": "a measured one from the Crystallography Open Database"}, "values": {"longitudinal_sound_speed_of_a_polycrystal_in_km/s": null, "shear_sound_speed_of_a_polycrystal_in_km/s": null, "Debye_mean_of_the_sound_speeds_in_km/s": null, "highest_sound_speed_in_any_direction_in_km/s": null, "lowest_sound_speed_in_any_direction_in_km/s": null, "acoustic_impedance_of_a_polycrystal_in_MRayl": null, "Debye_temperature_from_the_elastic_constants_in_K": null, "least_lattice_thermal_conductivity_at_300_K_by_Cahill's_model_in_W/(m_K)": null, "lattice_thermal_conductivity_at_300_K_by_Slack's_formula_in_W/(m_K)": null}, "notes_on_the_results": {"notes": ["Sound, from the elastic constants by the DFT code's RPBE: there are no speeds to give.", "Elastic constants in GPa (atoms relaxed under strains of about 1%, x along a and y in the plane of a and b): C₁₁ = 0.9, C₁₂ = 0.2, C₁₃ = 0.2, C₂₂ = 5.6, C₂₃ = 4.2, C₃₃ = 11.1, C₄₄ = 7.7, C₅₅ = 0.0, C₆₆ = 0.0.", "Hill's mean would give a bulk modulus of 1.9 GPa and a shear modulus of 1.2 GPa. Those may be far off, and don't count as results, since the strain ε₆ costs too little to tell whether the crystal is mechanically stable."], "on_the_method": {"caveats": ["Its layers, chains or molecules are all but unbound in this functional, so its volume probably depends on where the relaxation stopped."]}}, "run_times": {"this_calculation": ["RPBE relaxation in a fixed cell for the elastic constants, 7 runs (4 atoms, 80 k-points): from 12 s (2 steps) to 25 s (3 steps) on 4 vCPUs, summing to 2.4 min."]}}